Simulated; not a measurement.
{"series": "A free film of a compound in the phase polar orthorhombic (Pca2₁) with (101) faces, 8 layers of cations thick, at its crystal's own lattice, with 3 × (O replaced by NH) on each face of the cell", "what_changes": "the compound", "about": "These values are gathered from the members' own records, and the series may have further members that aren't given here. A pair of members is compared in the methods that have both. The methods disagree on it if two put it in opposite orders, each by more than any stated margin, and it's otherwise too close to tell if one is within that margin. Signs are counted likewise. A percentage is null where the mean size is within the margin. Agreement between methods doesn't show that they're right.", "quantities": [{"quantity": "the film's energy over the compound's usual crystal, against free NH3 and H2O at 0 K, in meV per cation", "methods_and_checks": ["Single points, in VASP unless another code is named, on r²SCAN+rVV10 structures that the learned potential PET-MAD searched, at 0 K with static nuclei. One-shot HSE06 is HSE06's energy and levels on r²SCAN+rVV10's orbitals, without self-consistency. It hasn't been checked against measurements. A search with twice the effort, from another seed, found a lower form, by over 0.02 J/m², in 3 of 34 films with an ending or moved ions that keep their phase. The largest gain was 0.09 J/m², or 8% of their mean surface energy. The records give the forms so found, but a film with no such start may have missed as much."], "members": [{"member": "HfO2", "note": "A film that we count as having left this phase is 0.18 J/m² lower in r²SCAN+rVV10. Its faces have over 11 μC/cm² of uncancelled charge. Any faces with which it leaves its phase are passed over, so its faces needn't be those that it has at other thicknesses. The bare film that its change counts from is only metastable, 0.27 J/m² over one that has left the phase, in r²SCAN+rVV10.", "r²SCAN+rVV10": 1064.8, "r²SCAN": 1009.1, "PBEsol": 930.7, "LDA": 1001.9, "one-shot HSE06": 929.5, "HSE06": 927.1}, {"member": "ZrO2", "note": "A film that we count as having left this phase is 0.19 J/m² lower in r²SCAN+rVV10. Its faces have over 11 μC/cm² of uncancelled charge. Any faces with which it leaves its phase are passed over, so its faces needn't be those that it has at other thicknesses. The bare film that its change counts from is only metastable, 0.24 J/m² over one that has left the phase, in r²SCAN+rVV10.", "r²SCAN+rVV10": 1017.6, "r²SCAN": 967.6, "PBEsol": 899.4, "LDA": 967.3, "one-shot HSE06": 904.8, "HSE06": 905.7}, {"member": "Hf0.5Zr0.5O2", "note": "A film that we count as having left this phase is 0.14 J/m² lower in r²SCAN+rVV10. Its faces have over 11 μC/cm² of uncancelled charge. Any faces with which it leaves its phase are passed over, so its faces needn't be those that it has at other thicknesses. The bare film that its change counts from is only metastable, 0.21 J/m² over one that has left the phase, in r²SCAN+rVV10.", "r²SCAN+rVV10": 1029.6, "r²SCAN": 977.6, "PBEsol": 905.0, "LDA": 972.8, "one-shot HSE06": 907.6, "HSE06": 906.0}], "agreement": {"margin": 3.0, "all methods": {"on_each_member's_sign": {"agree": 3, "disagree": 0}, "on_each_pair's_order": {"agree": 2, "disagree": 0, "too_close_to_tell": 1}}, "r²SCAN against r²SCAN+rVV10": {"on_each_member's_sign": {"agree": 3, "disagree": 0}, "on_each_pair's_order": {"agree": 3, "disagree": 0}, "mean_difference": -52.6, "mean_absolute_difference_as_percent_of_the_mean_size": 5.1, "mean_absolute_difference_in_changes_between_members_as_percent_of_their_mean_size": 12.1}, "PBEsol against r²SCAN+rVV10": {"on_each_member's_sign": {"agree": 3, "disagree": 0}, "on_each_pair's_order": {"agree": 3, "disagree": 0}, "mean_difference": -126.0, "mean_absolute_difference_as_percent_of_the_mean_size": 12.1, "mean_absolute_difference_in_changes_between_members_as_percent_of_their_mean_size": 33.7}, "LDA against r²SCAN+rVV10": {"on_each_member's_sign": {"agree": 3, "disagree": 0}, "on_each_pair's_order": {"agree": 3, "disagree": 0}, "mean_difference": -56.7, "mean_absolute_difference_as_percent_of_the_mean_size": 5.5, "mean_absolute_difference_in_changes_between_members_as_percent_of_their_mean_size": 26.7}, "one-shot HSE06 against r²SCAN+rVV10": {"on_each_member's_sign": {"agree": 3, "disagree": 0}, "on_each_pair's_order": {"agree": 2, "disagree": 0, "too_close_to_tell": 1}, "mean_difference": -123.0, "mean_absolute_difference_as_percent_of_the_mean_size": 11.9, "mean_absolute_difference_in_changes_between_members_as_percent_of_their_mean_size": 47.7}, "HSE06 against r²SCAN+rVV10": {"on_each_member's_sign": {"agree": 3, "disagree": 0}, "on_each_pair's_order": {"agree": 2, "disagree": 0, "too_close_to_tell": 1}, "mean_difference": -124.0, "mean_absolute_difference_as_percent_of_the_mean_size": 12.0, "mean_absolute_difference_in_changes_between_members_as_percent_of_their_mean_size": 54.7}}}, {"quantity": "the film's gap, in eV", "methods_and_checks": ["Single points, in VASP unless another code is named, on r²SCAN+rVV10 structures that the learned potential PET-MAD searched, at 0 K with static nuclei. One-shot HSE06 is HSE06's energy and levels on r²SCAN+rVV10's orbitals, without self-consistency. The crystals' ionisation energies in HSE06, one-shot or self-consistent, against 9 from photoemission on oxides and GaN: 7% off on average (our mark is 10%), and 3 are too large in size; the changes between them are 71% off (mark 50%), and 24 of 27 go the right way. This missed our marks. A search with twice the effort, from another seed, found a lower form, by over 0.02 J/m², in 3 of 34 films with an ending or moved ions that keep their phase. The largest gain was 0.09 J/m², or 8% of their mean surface energy. The records give the forms so found, but a film with no such start may have missed as much. With hydrogen on the faces, the levels depend on which of several nearly tied arrangements is lowest. In 33 of our first 94 watered films with several forms, those within 0.1 eV of each other differed by over 0.5 eV in the vacuum's step, and by up to 1.9 eV, or 30% of an ionisation energy. One-shot gaps are wider than self-consistent ones by 10% in TiO2, 32% in CeO2, and within 5% of them in our other compounds that had both."], "members": [{"member": "HfO2", "note": "A film that we count as having left this phase is 0.18 J/m² lower in r²SCAN+rVV10. Its faces have over 11 μC/cm² of uncancelled charge. Any faces with which it leaves its phase are passed over, so its faces needn't be those that it has at other thicknesses. The bare film that its change counts from is only metastable, 0.27 J/m² over one that has left the phase, in r²SCAN+rVV10.", "r²SCAN+rVV10": 2.64, "one-shot HSE06": 3.45, "HSE06": 3.26}, {"member": "ZrO2", "note": "A film that we count as having left this phase is 0.19 J/m² lower in r²SCAN+rVV10. Its faces have over 11 μC/cm² of uncancelled charge. Any faces with which it leaves its phase are passed over, so its faces needn't be those that it has at other thicknesses. The bare film that its change counts from is only metastable, 0.24 J/m² over one that has left the phase, in r²SCAN+rVV10.", "r²SCAN+rVV10": 2.73, "one-shot HSE06": 3.81, "HSE06": 3.55}, {"member": "Hf0.5Zr0.5O2", "note": "A film that we count as having left this phase is 0.14 J/m² lower in r²SCAN+rVV10. Its faces have over 11 μC/cm² of uncancelled charge. Any faces with which it leaves its phase are passed over, so its faces needn't be those that it has at other thicknesses. The bare film that its change counts from is only metastable, 0.21 J/m² over one that has left the phase, in r²SCAN+rVV10.", "r²SCAN+rVV10": 2.53, "one-shot HSE06": 3.62, "HSE06": 3.32}], "agreement": {"margin": 0.05, "all methods": {"on_each_member's_sign": {"agree": 3, "disagree": 0}, "on_each_pair's_order": {"agree": 2, "disagree": 1}}, "one-shot HSE06 against r²SCAN+rVV10": {"on_each_member's_sign": {"agree": 3, "disagree": 0}, "on_each_pair's_order": {"agree": 2, "disagree": 1}, "mean_difference": 0.993, "mean_absolute_difference_as_percent_of_the_mean_size": 37.7, "mean_absolute_difference_in_changes_between_members_as_percent_of_their_mean_size": 140.0}, "HSE06 against r²SCAN+rVV10": {"on_each_member's_sign": {"agree": 3, "disagree": 0}, "on_each_pair's_order": {"agree": 2, "disagree": 1}, "mean_difference": 0.743, "mean_absolute_difference_as_percent_of_the_mean_size": 28.2, "mean_absolute_difference_in_changes_between_members_as_percent_of_their_mean_size": 100.0}}}, {"quantity": "the energy of the change from the bare film, against free NH3 and H2O at 0 K, in eV for each (O replaced by NH)", "methods_and_checks": ["Single points, in VASP unless another code is named, on r²SCAN+rVV10 structures that the learned potential PET-MAD searched, at 0 K with static nuclei. One-shot HSE06 is HSE06's energy and levels on r²SCAN+rVV10's orbitals, without self-consistency. It hasn't been checked against measurements. A search with twice the effort, from another seed, found a lower form, by over 0.02 J/m², in 3 of 34 films with an ending or moved ions that keep their phase. The largest gain was 0.09 J/m², or 8% of their mean surface energy. The records give the forms so found, but a film with no such start may have missed as much."], "members": [{"member": "HfO2", "note": "A film that we count as having left this phase is 0.18 J/m² lower in r²SCAN+rVV10. Its faces have over 11 μC/cm² of uncancelled charge. Any faces with which it leaves its phase are passed over, so its faces needn't be those that it has at other thicknesses. The bare film that its change counts from is only metastable, 0.27 J/m² over one that has left the phase, in r²SCAN+rVV10.", "r²SCAN+rVV10": 0.926, "r²SCAN": 0.938, "PBEsol": 0.83, "LDA": 0.872, "one-shot HSE06": 0.825, "HSE06": 0.823}, {"member": "ZrO2", "note": "A film that we count as having left this phase is 0.19 J/m² lower in r²SCAN+rVV10. Its faces have over 11 μC/cm² of uncancelled charge. Any faces with which it leaves its phase are passed over, so its faces needn't be those that it has at other thicknesses. The bare film that its change counts from is only metastable, 0.24 J/m² over one that has left the phase, in r²SCAN+rVV10.", "r²SCAN+rVV10": 0.968, "r²SCAN": 0.98, "PBEsol": 0.883, "LDA": 0.912, "one-shot HSE06": 0.873, "HSE06": 0.876}, {"member": "Hf0.5Zr0.5O2", "note": "A film that we count as having left this phase is 0.14 J/m² lower in r²SCAN+rVV10. Its faces have over 11 μC/cm² of uncancelled charge. Any faces with which it leaves its phase are passed over, so its faces needn't be those that it has at other thicknesses. The bare film that its change counts from is only metastable, 0.21 J/m² over one that has left the phase, in r²SCAN+rVV10.", "r²SCAN+rVV10": 0.953, "r²SCAN": 0.968, "PBEsol": 0.864, "LDA": 0.904, "one-shot HSE06": 0.863, "HSE06": 0.864}], "agreement": {"margin": 0.03, "all methods": {"on_each_member's_sign": {"agree": 3, "disagree": 0}, "on_each_pair's_order": {"agree": 1, "disagree": 0, "too_close_to_tell": 2}}, "r²SCAN against r²SCAN+rVV10": {"on_each_member's_sign": {"agree": 3, "disagree": 0}, "on_each_pair's_order": {"agree": 1, "disagree": 0, "too_close_to_tell": 2}, "mean_difference": 0.013, "mean_absolute_difference_as_percent_of_the_mean_size": 1.4, "mean_absolute_difference_in_changes_between_members_as_percent_of_their_mean_size": null}, "PBEsol against r²SCAN+rVV10": {"on_each_member's_sign": {"agree": 3, "disagree": 0}, "on_each_pair's_order": {"agree": 1, "disagree": 0, "too_close_to_tell": 2}, "mean_difference": -0.09, "mean_absolute_difference_as_percent_of_the_mean_size": 9.5, "mean_absolute_difference_in_changes_between_members_as_percent_of_their_mean_size": null}, "LDA against r²SCAN+rVV10": {"on_each_member's_sign": {"agree": 3, "disagree": 0}, "on_each_pair's_order": {"agree": 1, "disagree": 0, "too_close_to_tell": 2}, "mean_difference": -0.053, "mean_absolute_difference_as_percent_of_the_mean_size": 5.6, "mean_absolute_difference_in_changes_between_members_as_percent_of_their_mean_size": null}, "one-shot HSE06 against r²SCAN+rVV10": {"on_each_member's_sign": {"agree": 3, "disagree": 0}, "on_each_pair's_order": {"agree": 1, "disagree": 0, "too_close_to_tell": 2}, "mean_difference": -0.0953, "mean_absolute_difference_as_percent_of_the_mean_size": 10.0, "mean_absolute_difference_in_changes_between_members_as_percent_of_their_mean_size": null}, "HSE06 against r²SCAN+rVV10": {"on_each_member's_sign": {"agree": 3, "disagree": 0}, "on_each_pair's_order": {"agree": 1, "disagree": 0, "too_close_to_tell": 2}, "mean_difference": -0.0947, "mean_absolute_difference_as_percent_of_the_mean_size": 10.0, "mean_absolute_difference_in_changes_between_members_as_percent_of_their_mean_size": null}}}, {"quantity": "the vacuum's level beside the polarisation's negative face, over that beside its positive one, in eV", "methods_and_checks": ["Single points, in VASP unless another code is named, on r²SCAN+rVV10 structures that the learned potential PET-MAD searched, at 0 K with static nuclei. One-shot HSE06 is HSE06's energy and levels on r²SCAN+rVV10's orbitals, without self-consistency. It hasn't been checked against measurements. A search with twice the effort, from another seed, found a lower form, by over 0.02 J/m², in 3 of 34 films with an ending or moved ions that keep their phase. The largest gain was 0.09 J/m², or 8% of their mean surface energy. The records give the forms so found, but a film with no such start may have missed as much. With hydrogen on the faces, the levels depend on which of several nearly tied arrangements is lowest. In 33 of our first 94 watered films with several forms, those within 0.1 eV of each other differed by over 0.5 eV in the vacuum's step, and by up to 1.9 eV, or 30% of an ionisation energy."], "members": [{"member": "HfO2", "note": "A film that we count as having left this phase is 0.18 J/m² lower in r²SCAN+rVV10. Its faces have over 11 μC/cm² of uncancelled charge. Any faces with which it leaves its phase are passed over, so its faces needn't be those that it has at other thicknesses. The bare film that its change counts from is only metastable, 0.27 J/m² over one that has left the phase, in r²SCAN+rVV10.", "r²SCAN+rVV10": 1.85, "r²SCAN": 1.86, "PBEsol": 1.67, "LDA": 1.64}, {"member": "ZrO2", "note": "A film that we count as having left this phase is 0.19 J/m² lower in r²SCAN+rVV10. Its faces have over 11 μC/cm² of uncancelled charge. Any faces with which it leaves its phase are passed over, so its faces needn't be those that it has at other thicknesses. The bare film that its change counts from is only metastable, 0.24 J/m² over one that has left the phase, in r²SCAN+rVV10.", "r²SCAN+rVV10": 1.54, "r²SCAN": 1.55, "PBEsol": 1.39, "LDA": 1.37}, {"member": "Hf0.5Zr0.5O2", "note": "A film that we count as having left this phase is 0.14 J/m² lower in r²SCAN+rVV10. Its faces have over 11 μC/cm² of uncancelled charge. Any faces with which it leaves its phase are passed over, so its faces needn't be those that it has at other thicknesses. The bare film that its change counts from is only metastable, 0.21 J/m² over one that has left the phase, in r²SCAN+rVV10.", "r²SCAN+rVV10": 1.78, "r²SCAN": 1.79, "PBEsol": 1.6, "LDA": 1.57}], "agreement": {"margin": 0.05, "all methods": {"on_each_member's_sign": {"agree": 3, "disagree": 0}, "on_each_pair's_order": {"agree": 3, "disagree": 0}}, "r²SCAN against r²SCAN+rVV10": {"on_each_member's_sign": {"agree": 3, "disagree": 0}, "on_each_pair's_order": {"agree": 3, "disagree": 0}, "mean_difference": 0.01, "mean_absolute_difference_as_percent_of_the_mean_size": 0.6, "mean_absolute_difference_in_changes_between_members_as_percent_of_their_mean_size": 0.0}, "PBEsol against r²SCAN+rVV10": {"on_each_member's_sign": {"agree": 3, "disagree": 0}, "on_each_pair's_order": {"agree": 3, "disagree": 0}, "mean_difference": -0.17, "mean_absolute_difference_as_percent_of_the_mean_size": 9.9, "mean_absolute_difference_in_changes_between_members_as_percent_of_their_mean_size": 9.7}, "LDA against r²SCAN+rVV10": {"on_each_member's_sign": {"agree": 3, "disagree": 0}, "on_each_pair's_order": {"agree": 3, "disagree": 0}, "mean_difference": -0.197, "mean_absolute_difference_as_percent_of_the_mean_size": 11.4, "mean_absolute_difference_in_changes_between_members_as_percent_of_their_mean_size": 12.9}}}, {"quantity": "the polar shift in the film's middle, as a percentage of the crystal's", "methods_and_checks": ["Single points, in VASP unless another code is named, on r²SCAN+rVV10 structures that the learned potential PET-MAD searched, at 0 K with static nuclei. One-shot HSE06 is HSE06's energy and levels on r²SCAN+rVV10's orbitals, without self-consistency. It hasn't been checked against measurements. A search with twice the effort, from another seed, found a lower form, by over 0.02 J/m², in 3 of 34 films with an ending or moved ions that keep their phase. The largest gain was 0.09 J/m², or 8% of their mean surface energy. The records give the forms so found, but a film with no such start may have missed as much. With hydrogen on the faces, the levels depend on which of several nearly tied arrangements is lowest. In 33 of our first 94 watered films with several forms, those within 0.1 eV of each other differed by over 0.5 eV in the vacuum's step, and by up to 1.9 eV, or 30% of an ionisation energy."], "members": [{"member": "HfO2", "note": "A film that we count as having left this phase is 0.18 J/m² lower in r²SCAN+rVV10. Its faces have over 11 μC/cm² of uncancelled charge. Any faces with which it leaves its phase are passed over, so its faces needn't be those that it has at other thicknesses. The bare film that its change counts from is only metastable, 0.27 J/m² over one that has left the phase, in r²SCAN+rVV10.", "r²SCAN+rVV10": 47.0}, {"member": "ZrO2", "note": "A film that we count as having left this phase is 0.19 J/m² lower in r²SCAN+rVV10. Its faces have over 11 μC/cm² of uncancelled charge. Any faces with which it leaves its phase are passed over, so its faces needn't be those that it has at other thicknesses. The bare film that its change counts from is only metastable, 0.24 J/m² over one that has left the phase, in r²SCAN+rVV10.", "r²SCAN+rVV10": 37.0}, {"member": "Hf0.5Zr0.5O2", "note": "A film that we count as having left this phase is 0.14 J/m² lower in r²SCAN+rVV10. Its faces have over 11 μC/cm² of uncancelled charge. Any faces with which it leaves its phase are passed over, so its faces needn't be those that it has at other thicknesses. The bare film that its change counts from is only metastable, 0.21 J/m² over one that has left the phase, in r²SCAN+rVV10.", "r²SCAN+rVV10": 52.0}]}]}